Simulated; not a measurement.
{"formula": "NiPtGa6", "space_group": "C2/m", "property": "plasma frequency and Fermi velocity", "method": {"name": "r²SCAN", "program": "The DFT code and BoltzTraP2 26.3.1", "known_error": "In our tests on 28 metals, its plasma frequencies missed the measured ones by 13% in the median and were mostly too high, most of all in the magnets Fe and FeSn, at 1.7 and 2.6 times the measured."}, "notes": ["BoltzTraP2 interpolated the bands from 3494 irreducible k-points. The sums over the Fermi surface are at 300 K, without spin–orbit coupling. The plasma frequency is Drude's, unscreened. All electrons are taken to have one mean free path λ, which isn't calculated. Correlations that make electrons heavier are left out."], "values": {"plasma_frequency_eV": 6.13, "rms_fermi_velocity_1e5_m_per_s": 8.54, "resistivity_times_mean_free_path_1e-16_ohm_m2": 11.7, "lowest_plasma_frequency_eV": 5.72, "highest_plasma_frequency_eV": 6.54, "resistivity_times_mean_free_path_along_best_axis_1e-16_ohm_m2": 10.3, "resistivity_times_mean_free_path_along_worst_axis_1e-16_ohm_m2": 13.1}, "structure": {"cell": {"a": 12.104, "b": 3.988, "c": 7.007, "beta": 126.41}, "sites": [["Ni", "2a", 0, 0, 0], ["Pt", "2d", 0, 0.5, 0.5], ["Ga", "4i", 0.098, 0, 0.7842], ["Ga", "4i", 0.2436, 0, 0.2675], ["Ga", "4i", 0.4084, 0, 0.7522]], "relaxed_in": "r²SCAN", "starting_structure": "a calculated one from the Alexandria database"}, "ground_state": {"method": "r²SCAN", "program": "dft", "energy_above_hull_meV_per_atom": 82, "magnetic_order": "none"}, "notes_on_the_results": {"notes": ["The plasma frequency is 6.54 eV along b, 6.10 at 3° from the normal to the ab plane and 5.72 at 3° from a, with a root mean square of 6.13. On their own k-mesh, these sums have 0.34 states per eV and atom at the Fermi level.", "The resistivity times λ is 10.3 × 10⁻¹⁶ Ω m² along b, 12.0 at 20° from the normal to the ab plane and 13.1 at 20° from a, with a harmonic mean of 11.7."]}, "run_times": {"this_property": ["r²SCAN single point with band energies, 8 runs (8 atoms, 320 k-points): from 9 s (bands at 448 k-points) to 28 s (bands at 1,747 k-points) on 16 vCPUs (AMD EPYC), summing to 2.1 min.", "BoltzTraP2, band interpolation and Boltzmann transport, 3 runs (8 atoms, 5 bands): from 17 s (1,113 irreducible k-points) to 20 s (448 irreducible k-points) on 4 vCPUs (AMD EPYC), summing to 55 s.", "BoltzTraP2, band interpolation and Boltzmann transport (8 atoms, 5 bands, 3,494 irreducible k-points): 33 s on 32 vCPUs (AMD EPYC).", "Together these used 55 vCPU-minutes."]}}